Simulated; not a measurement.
{"formula": "Y6PSe5", "space_group": "C2/m", "property": "orbital make-up of the electronic states", "method": {"name": "r²SCAN, with Löwdin's projections of the states", "program": "our DFT code", "known_error": "In our tests on 61 crystals, our DFT code and VASP agreed within 0.05 eV on a centre and 1 point on a share nine times in ten, but another choice of orbitals often changes a share by 10 to 60% of itself, and typically moves a centre by 0.1 eV, or by 0.3 for an early metal's d and 0.7 for a metal's p."}, "notes": ["Our DFT code projects the states on free atoms' orbitals, made orthogonal by Löwdin's method, and our own script averages over energy, so counts and shares are approximate.", "A shell's centre is the mean energy of the middle 80% of its filled states, over all its element's atoms, and its marks are the means around their 10% and 90% points. Its count includes its share of the bonds, so a formally empty shell has one too.", "Energies are from the Fermi level, and states are counted down to −17 eV. A shell may have gaps between its marks, so its centre is a mean and needn't be a level. Weight in a distant band can pull a mark far out, and the centre too.", "Densities of states are of both spins, and are converged to about 5%, except beside narrow peaks and in dips. Those at the Fermi level are averaged over about 0.1 eV, so beside a steep edge they take in its tail.", "The rest of the states lies in shells that aren't named, such as most elements' outer s, or in no orbital, as between the atoms. Most metals' empty p shells aren't projected on, so their neighbours' counts and shares take in part of that weight.", "The d shell of Y is wide enough to take in part of the neighbours' states, so its weight in the filled states and at the Fermi level can be too high.", "These states are calculated without spin–orbit coupling, which would split Se 4p."], "structure": {"cell": {"a": 7.033, "b": 12.223, "c": 7.06, "beta": 109.43}, "sites": [["Y", "4i", 0.2358, 0, 0.7642], ["Y", "8j", 0.236, 0.1568, 0.2356], ["P", "2a", 0, 0, 0], ["Se", "2d", 0, 0.5, 0.5], ["Se", "4g", 0, 0.3333, 0], ["Se", "4h", 0, 0.1712, 0.5]], "relaxed_in": "r²SCAN", "starting_structure": "a calculated one from the Alexandria database"}, "values": {"filled_shells": {"Y 4d": {"electrons_per_atom": 2.2, "centre_eV": null, "lower_mark_eV": null, "upper_mark_eV": -0.3}, "P 3p": {"electrons_per_atom": 3.8, "centre_eV": -3.75, "lower_mark_eV": -5.0, "upper_mark_eV": -3.4}, "Se 4p": {"electrons_per_atom": 4.6, "centre_eV": -5.05, "lower_mark_eV": -6.2, "upper_mark_eV": -4.0}}, "states_at_the_fermi_level_per_eV_per_atom": 0.39, "mean_states_per_eV_per_atom_in_ranges_from_the_fermi_level": {"−1.5 to 0 eV": 0.26, "−0.3 to 0 eV": 0.39, "0 to 0.3 eV": 0.35, "0 to 1.5 eV": 0.57}, "shares_at_the_fermi_level_percent": {"Y 4d": 86, "Se 4p": 7, "P 3p": 1, "the rest": 7}, "states_at_the_fermi_level_per_eV_per_atom_of_its_element": {"Y 4d": 0.67, "P 3p": 0.036, "Se 4p": 0.062}}, "ground_state": {"method": "r²SCAN", "program": "our DFT code", "energy_above_hull_meV_per_atom": 0, "magnetic_order": "none"}, "notes_on_the_results": {"notes": ["Part of Y 4d lies far down, among the s bands, which pull its lower mark down to −10.4 eV, and can pull its centre too, which comes out at −3.71 eV, so neither is given as a value.", "Within 1.5 eV of the Fermi level the density of states, per eV and atom and averaged over about 0.1 eV, is highest (0.92) at the upper end of that range. Within 1.5 eV of the Fermi level it is lowest (0.096) at the lower end of that range."]}, "run_times": {"this_property": ["Our DFT code, r²SCAN single point with density of states (12 atoms, 6×6×6 k-mesh, 1,210-point k-mesh for the density of states): 57 s on 16 vCPUs (AMD EPYC)."]}}